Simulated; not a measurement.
{"formula": "MgTe", "space_group": "P6_3/mmc", "property": "point defect", "of": {"defect": "interstitial H"}, "method": {"name": "r²SCAN+rVV10 supercell at one k-point, searched from several starting structures in PBEsol, corrected for its size, and set against HSE06's band edges", "program": "VASP 6.6.1, with our DFT code for the band edges and the permittivity, and pydefect 0.10.1 for the correction", "known_error": "Hydrogen's levels were 0.07 eV from measured ones on average in eight semiconductors; formation energies were 0.5 eV off for Schottky and Frenkel pairs, nearly all in halides, and a like calculation of neutral oxygen vacancies was 0.8 eV off."}, "notes": ["Charges from +1 to −1 were calculated, in a supercell of 48 atoms whose images lie 10.8 Å apart. There, at one mean-value k-point, away from Γ, VASP relaxed ten defect structures with PBEsol, and then, with r²SCAN+rVV10, the best at each charge that the defect held. A relaxation stops, often at its first step in the second functional, once it is predicted to gain under 4 meV more in the first or 8 meV in the second, and that gain is counted. One that runs out of steps may have up to 50 meV left. The size correction (after Kumagai and Oba) uses a static permittivity of 16.5 to 19.9 by axis.", "H₂ is taken as no richer than at 1000 K and 1 bar, and all else is at 0 K.", "Only the nearest neighbours are listed, so longer bonds may be left out.", "The remaining notes are on the crystal's structure and ground state.", "The gap in r²SCAN+rVV10 is typically 20 to 30% too narrow, by our tests.", "With spin–orbit coupling a gap in r²SCAN+rVV10 is usually too narrow, so it needn't be nearer the real one than the gap without."], "caution": "The crystal's structure or ground state is in some doubt; see the notes after the results.", "structure": {"cell": {"a": 4.191, "c": 6.839}, "sites": [["Mg", "2a", 0, 0, 0], ["Te", "2c", "1/3", "2/3", 0.25]], "relaxed_in": "r²SCAN+rVV10", "starting_structure": "a calculated one from the Open Quantum Materials Database"}, "values": {"host_band_gap_eV": 1.51, "stable_charges": [1, -1], "transition_levels": [{"charges": "+1/-1", "above_valence_band_eV": 1.38, "below_conduction_band_eV": 0.13}], "formation_energy_with_fermi_level_at_valence_band_top_eV": {"+1": 1.17, "-1": 3.93}, "formation_energy_with_fermi_level_in_mid_gap_eV": 1.92, "growth_for_these_energies": {"favours_the_defect": "most", "chemical_potentials_from_elements_at_0_K_eV": {"H": -0.71}, "in_equilibrium_with": ["H₂ gas at 1000 K and 1 bar"]}}, "ground_state": {"method": "r²SCAN+rVV10", "program": "our DFT code", "energy_above_hull_meV_per_atom": 23, "magnetic_order": "none"}, "notes_on_the_results": {"notes": ["Aligned by the mean electrostatic potential, HSE06's valence-band top lies 0.25 eV below r²SCAN+rVV10's, and its conduction-band bottom 0.09 eV below r²SCAN+rVV10's, whose gap is 1.34 eV with the supercell's settings. These values leave out spin–orbit coupling, which narrows the ground state's gap by 0.25 eV. Unless it is said below, a deep level stays put while those edges move, so its depth changes by that edge's shift.", "The level (+1/−1) takes more than one electron at once (negative U), and there the charge 0 lies 0.12 eV higher by a hydrogen-like estimate.", "At a charge of +1, it has 1 Te at 1.73 Å. At a charge of −1, it has 2 Mg at 1.72 to 1.83 Å.", "The remaining notes are on the crystal's structure and ground state.", "The crystal lies 23 meV per atom above another structure of this formula, a measured one (COD 1538744) in space group P6_3mc."]}, "run_times": {"this_property": ["Our DFT code, r²SCAN single point, 2 runs (4 atoms): 4 s (144 k-points) and 6 s (486 k-points) on 4 vCPUs (AMD EPYC).", "Our DFT code, r²SCAN single point with band energies, 3 runs (4 atoms): from 3 s (144 k-points, bands at 21 k-points) to 7 s (144 k-points, bands at 65 k-points) on 4 vCPUs (AMD EPYC), summing to 15 s.", "Our DFT code, HSE06 single point with band energies (4 atoms, 196 k-points, bands at 2 k-points): 23 s on 16 vCPUs (AMD EPYC).", "Our DFT code, r²SCAN DFPT Γ-point phonons, permittivity and Born charges with their ground state (4 atoms, 196 k-points, 600-point k-mesh for the density and further k-points of its own for the field's response): 49 s on 4 vCPUs (AMD EPYC).", "pydefect, finite-size charge corrections, 12 runs: 2 to 3 s each on 4 vCPUs, summing to 33 s.", "Its runs, timed or not, include those on the perfect crystal, and any on an element, but not those behind its hull of competing phases."]}}